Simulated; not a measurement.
{"formula": "BaPt2ZnGa", "space_group": "I-4m2", "property": "Bader charges", "method": {"name": "r²SCAN, with Bader's analysis of the density", "program": "our DFT code", "known_error": "In our tests on over 100 crystals, our DFT code's and VASP's mean charges of an element differed by 0.01 e in the median, and by about 0.3 e at most, in perchlorates, where our DFT code's match a calculation with all the electrons."}, "notes": ["A Bader charge is not an oxidation state: in a salt it's usually smaller, and in an alloy it also counts how the atoms share the space.", "Our own script averages the atoms' charges, and gives any maximum of the density on a bond between two like atoms of a non-metal or metalloid to those atoms.", "Electrons between the atoms, as in an electride, count as an atom's unless the density has a maximum there.", "The values leave out spin–orbit coupling."], "structure": {"cell": {"a": 4.38, "c": 10.999}, "sites": [["Ba", "2a", 0, 0, 0], ["Pt", "4e", 0, 0, 0.372], ["Zn", "2c", 0, 0.5, 0.25], ["Ga", "2d", 0, 0.5, 0.75]], "relaxed_in": "r²SCAN", "starting_structure": "a calculated one from the Alexandria database"}, "values": {"mean_charges_e": {"Ba": 1.31, "Pt": -1.14, "Zn": 0.44, "Ga": 0.53}, "mean_basin_volumes_Å3": {"Ba": 24.2, "Pt": 26.1, "Zn": 14.0, "Ga": 15.1}}, "ground_state": {"method": "r²SCAN", "program": "our DFT code", "energy_above_hull_meV_per_atom": 48, "magnetic_order": "none"}, "run_times": {"this_property": ["Our DFT code, r²SCAN single point with Bader charges (5 atoms, 864 k-points): 24 s on 4 vCPUs (AMD EPYC)."]}}